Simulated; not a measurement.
{"formula": "Ca2Mg5Si8O22F2", "space_group": "C2/m", "property": "relaxed structure and formation energy", "method": {"name": "r²SCAN", "program": "dft", "known_error": "On oxides and halides in our tests, it missed measured formation enthalpies by 0.07 eV per atom and volumes by 1% on average. Its competing phases and elements may have used any of our builds. Put on one zero, their energies agreed within 0.13 meV per atom in nine of ten, but about one magnetic run in fifty ended in another state."}, "notes": ["A learned potential took the relaxation's first steps, and DFT finished it. No distortion of lower symmetry was looked for, except any that an order of spins or orbitals brings, so the crystal may be unstable against one.", "The hull is built from a list of measured and predicted phases of these elements, in the same method. Most of those were relaxed by a learned potential and then loosely by DFT, which in a few left the potential's cell as it was.", "A label such as Mg1 counts that element's sites, in the structure's order.", "Our list of phases has no other structure of this formula, so none was compared.", "The gap in r²SCAN is typically 20 to 30% too narrow, by our tests."], "structure": {"cell": {"a": 9.82, "b": 17.998, "c": 5.268, "beta": 104.65}, "sites": [["Ca", "4g", 0, 0.2779, 0], ["Mg", "2c", 0, 0, 0.5], ["Mg", "4g", 0, 0.0883, 0], ["Mg", "4h", 0, 0.1762, 0.5], ["Si", "8j", 0.2111, 0.3289, 0.6957], ["Si", "8j", 0.218, 0.4163, 0.2029], ["O", "4i", 0.3405, 0, 0.7926], ["O", "8j", 0.1124, 0.0848, 0.718], ["O", "8j", 0.1185, 0.1698, 0.2244], ["O", "8j", 0.1354, 0.2512, 0.7081], ["O", "8j", 0.1527, 0.3647, 0.3989], ["O", "8j", 0.1551, 0.3807, 0.9117], ["F", "4i", 0.1017, 0, 0.2121]], "relaxed_in": "r²SCAN", "before_relaxation": {"source": "a measured one from the Crystallography Open Database", "space_group": "C2/m", "cell": {"a": 9.787, "b": 18.004, "c": 5.263, "beta": 104.44}, "sites": [["Ca", "4g", 0, 0.2771, 0], ["Mg", "2c", 0, 0, 0.5], ["Mg", "4g", 0, 0.0885, 0], ["Mg", "4h", 0, 0.176, 0.5], ["Si", "8j", 0.21, 0.3293, 0.6959], ["Si", "8j", 0.2171, 0.4166, 0.204], ["O", "4i", 0.3408, 0, 0.7922], ["O", "8j", 0.1126, 0.0847, 0.7179], ["O", "8j", 0.1187, 0.1702, 0.2239], ["O", "8j", 0.1356, 0.2516, 0.7093], ["O", "8j", 0.1529, 0.3649, 0.3999], ["O", "8j", 0.1556, 0.3803, 0.9143], ["F", "4i", 0.102, 0, 0.2124]]}}, "values": {"formation_energy_eV_per_atom": -3.198, "energy_above_hull_meV_per_atom": 0, "cohesive_energy_eV_per_atom": 6.13, "band_gap_eV": 5.98, "gap_is_direct": true, "least_direct_gap_eV": 5.98, "density_g_per_cm3": 3.01, "volume_Å3_per_atom": 11.55, "magnetic_order": "none", "dimensions_of_bonding": 3, "is_polar": false, "nearest_neighbours_Å": {"Si–O": 1.59, "Mg–O": 2.01, "Mg–F": 2.02, "Ca–O": 2.32}, "neighbours": {"Ca": "8 O at 2.32 to 2.74 Å", "Mg1": "2 F at 2.02 Å and 4 O at 2.06 Å [MgF₂O₄ octahedron, angles 83 to 97°]", "Mg2": "4 O (2 at 2.05 and 2 at 2.06 Å) and 2 F at 2.05 Å [MgO₄F₂ octahedron, angles 78 to 97°]", "Mg3": "6 O (2 at 2.01, 2 at 2.08 and 2 at 2.15 Å) [MgO₆ octahedron, angles 80 to 96°]", "Si1 and Si2": "4 O at 1.59 to 1.67 Å [SiO₄ tetrahedron, angles 103 to 118°]", "O1": "2 Si at 1.61 Å (138° apart)", "O2": "1 Si at 1.61 Å and 3 Mg (2 at 2.06 and 1 at 2.15 Å)", "O3": "1 Si at 1.62 Å, 2 Mg at 2.05 and 2.08 Å and 1 Ca at 2.42 Å", "O4": "1 Si at 1.59 Å, 1 Mg at 2.01 Å and 1 Ca at 2.32 Å", "O5 and O6": "2 Si at 1.63 to 1.67 Å (136 to 138° apart) and 1 Ca at 2.51 to 2.74 Å", "F": "3 Mg (1 at 2.02 and 2 at 2.05 Å)"}, "shortest_distances_of_other_pairs_Å": {"Si–Si": 3.01, "Ca–Si": 3.06, "Mg–Mg": 3.07, "Mg–Si": 3.19, "Ca–Mg": 3.21}, "lowest_mixture_of_other_formulas": [{"formula": "CaMgSi2O6", "space_group": "C2/c", "share_of_atoms": 0.513, "formation_energy_eV_per_atom": -3.194, "structure_is_from": "the Materials Project"}, {"formula": "Mg3SiO4F2", "space_group": "Pnma", "share_of_atoms": 0.256, "formation_energy_eV_per_atom": -3.321, "structure_is_from": "the Materials Project"}, {"formula": "SiO2", "space_group": "P3_221", "share_of_atoms": 0.231, "formation_energy_eV_per_atom": -3.021, "structure_is_from": "the Materials Project"}], "energy_above_that_mixture_meV_per_atom": -11}, "measured": ["Measured at an unlisted temperature: a = 9.787 Å, b = 18.004 Å, c = 5.263 Å and β = 104.44° (Cameron and Gibbs, American Mineralogist 58, 879, 1973; COD 9000375). The relaxed volume is 0.3% larger. In the measured cell, the relaxed fractional coordinates put every atom within 0.02 Å of its measured place.", "Measured: density 3.018 g/cm³ (fluor-tremolite, 293 K, X-ray).", "Measured: density 3.019 g/cm³ (fluor-tremolite, 293 K).", "Measured: volume 11.51 Å³/atom (diffraction)."], "notes_on_the_results": {"notes": ["Through its 8 O, Ca shares edges with 3 Mg and 4 Si, and corners with 4 Si. Through its 4 O and 2 F, Mg1 shares edges with 6 Mg, and corners with 4 Si. Through its 4 O and 2 F, Mg2 shares edges with 1 Ca and 5 Mg, and corners with 4 Si. Through its 6 O, Mg3 shares edges with 2 Ca and 3 Mg, and corners with 6 Si. Through its 4 O, Si1 shares an edge with 1 Ca, and corners with 2 Ca, 3 Mg and 2 Si (Si–O–Si 136 to 138°). Through its 4 O, Si2 shares an edge with 1 Ca, and corners with 3 Mg and 3 Si (Si–O–Si 136 to 138°).", "The formation energy is relative to fcc Ca, hcp Mg, diamond Si, O₂ molecules and F₂ molecules.", "The relaxed crystal is itself among the listed phases, one from the Materials Project, and the Materials Project or the COD lists a sample in its space group.", "No moments survive from a start with parallel spins.", "The band gap is direct, at Γ."]}, "run_times": {"relaxation_and_ground_state": ["The learned potential PET-MAD, first guess at the structure, which DFT may not use (39 atoms): 17 s on 4 vCPUs (Intel Xeon).", "r²SCAN single point, 2 runs (39 atoms): 14 s (24 k-points, spin-polarised) and 16 s (105 k-points) on 16 vCPUs (AMD EPYC).", "r²SCAN relaxation (39 atoms, 24 k-points, 5 steps): 9 s on 16 vCPUs (AMD EPYC).", "r²SCAN single point with band energies, 2 runs (39 atoms, 24 k-points): 17 s (bands at 5 k-points) and 18 s (bands at 80 k-points) on 16 vCPUs.", "Together these used 21 vCPU-minutes."]}}